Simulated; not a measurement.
{"subject": "A step of wet etching: the Si–N bond of Si(OH)₃–NHSi(OH)₃, attacked in water by OH⁻ with N(CH₃)₄⁺, with 3 further water molecules", "context": "The cluster is a free molecule that stands for one site of silicon nitride, with no lattice to hold it. The etchant is met in concentrated TMAH. Clusters and etchants are crossed systematically, so this needn't be a workable etch, and one step's rate isn't a film's etch rate.", "cluster_smiles": "O[Si](O)(O)[NH:2][Si:1](O)(O)O", "etchant_smiles": "[OH-:3].C[N+](C)(C)C", "numbered_atoms": "1 is the centre, 2 leaves it, and 3 or an atom like it attacks. Protons on N, O, S and halogens are free to move, so the names are of the starting forms.", "total_charge": 0, "method": {"search": "A learned potential (OrbMol-v2), with a correction for the solvent that we fitted to DFT, searched at random for the complexes, intermediates and saddles, with protons passing directly or by way of the other molecules. It kept only paths on which the named etchant breaks the named bond, though a water may bind the centre too, and which leave the cluster's other bonds whole. So an attack by another of the molecules, on another bond or on a capping group may be faster. Most of that search ran on a quicker network that we taught to copy the potential, which then refined the lowest. All structures are closed shells, so no path by way of radicals, or of the solid's own electrons and holes, was searched.", "structures_and_vibrations": "B3LYP-D4 in PySCF, in a C-PCM continuum of water with SMD's radii (but at least 2 Å for metals), then converged the lowest candidates, followed each saddle downhill to both its ends by relaxations in short steps, and gave the vibrations, by differences of its forces. Its basis is def2-SVP on H to F, and def2-TZVP on heavier atoms without the main groups' f functions, with diffuse functions on N, chalcogens and halogens. Every structure, vibration and energy here is from DFT or beyond. ", "energies": "Final energies are single points by PySCF, in the def2-TZVPD basis with density fitting, in SMD's continuum of water at 25 °C, with SMD18's radii for Br and I and at least 2 Å for each metal. Elements past Kr have def2's scalar-relativistic core potentials, and there is no other relativity, no spin–orbit coupling and no counterpoise correction. The second continuum is C-PCM, with 1.2 times the van der Waals radii (1.32 Å for H, and at least 2.4 Å for metals) and no surface tensions. The values in a vacuum are on the same structures. There most ions with two or more negative charges don't bind their last electrons, which only the basis holds in. CCSD(T) is a composite estimate of its basis limit in a vacuum, with ωB97M-V's solvation energy added: Hartree–Fock in quadruple zeta, MP2's correlation extrapolated from triple and quadruple zeta (both by PySCF), and Psi4's DLPNO-CCSD(T) less its local MP2 in triple zeta, with its normal cut-offs, but for a tight one on pairs and looser ones on triples. The bases are jun-cc-pV(n+d)Z for H, B to F and Al to Cl, cc-pwCVnZ for the d block, and aug-cc-pwCVnZ less its highest diffuse shell for the heavier p block, with core potentials from Cu on. The d block's outer cores and the heavier p block's d shells are correlated, and other cores are frozen. On 14 small reactions of ours, the local approximation was 0.014 eV (0.6% of their mean size) from canonical CCSD(T) on average, and at most 0.04 eV (3%), and bound every complex a little too weakly.", "charges_and_bond_orders": "Charges, Wiberg's bond orders (both in intrinsic atomic orbitals) and frontier levels are ωB97M-V's in SMD. Atoms are numbered by their lines in that point's own structure, and angles are in degrees.", "free_energies": "A free energy adds to each method's energy the zero-point and thermal terms of a rigid rotor and harmonic oscillator, with Grimme's free-rotor entropy for soft modes, at 1 mol/L. Each state is the lowest arrangement that was found for it, with no symmetry number or entropy of conformers, so values are for one bond. Changes of conformer and of hydrogen bonds, the moves of protons away from an intermediate's centre or within the reactants' and products' complexes, and a metal's uptake of water are all taken to be fast.", "barriers_and_rates": "The barrier is the largest rise in free energy along the path, from the separate reactants, their complex, or any intermediate that is reached before that rise's top. B3LYP-D4, with estimated thermal terms, judges which minima off the path are so reached. But where such a minimum seemed deep enough to raise the barrier, and its way in lay within about 30 kJ/mol of that top, ωB97M-V at 25 °C settles it for all methods. Every method's barrier is along the path that is lowest by ωB97M-V, which needn't be its own lowest. Rates are Eyring's, with no tunnelling or recrossing. The continuum is that of pure water at 25 °C at every temperature, which is a rough stand-in for a hot or concentrated bath, and its own entropy is counted in the energy. Bringing molecules together costs a gas's entropy here, so a barrier from the separate reactants probably grows too fast with temperature, by roughly 15 kJ/mol in 100 K, and these rates give no reliable activation energy."}, "known_errors": "These calculations missed their check against measurements, in every method. On 31 measured rates of molecules in water, ωB97M-V's barriers are 13 kJ/mol (17%) off on average, which is over a hundredfold in rate. It orders 49 of 53 clearly different pairs of molecules' rates rightly, but its differences are about as far off as the measured ones are large. Against 19 etch rates of Si, Ge and their compounds, each taken as one site's barrier, it's 27 kJ/mol (30%) off, and orders only 16 of 21 clear pairs rightly, so it doesn't predict selectivities. Its 22 activation energies are 30 kJ/mol (51%) too low on average. No molecule tested an oxidation, fluoride's attack on Si, or any bond of Si or Ge but Si–O, and nothing tested HfO₂, ZrO₂, a low-k film or any III–V compound but AlN. For Si–N bonds, ωB97M-V's barriers are 38 kJ/mol (40%) too low on average against six etch rates of silicon nitride, and they wrongly make it faster than silica in dilute HF. Water's own path also runs in such a bath, so a barrier above water's doesn't mean that this etchant slows the step. In our own tests, three new searches in place of the one, with an earlier and less thorough way of following them up, moved 102 barriers by 4 kJ/mol (6%) on average, 13 of them by over 10, and by at most 26. Converging and vibrating the structures again in a triple-zeta basis on every atom moved 21 smaller cases' barriers by 1.2 kJ/mol (1.4%) on average, and by at most 4. The forces leave out the grid's response. Adding it, on a finer grid, moved 34 structures' free energies by 0.3 kJ/mol on average (0.4% of a typical barrier), and by at most 3.", "separate_reactants": {"about": "The zero of every level is the cluster alone at 1 mol/L, and the etchant together with its waters at 1 mol/L, each in the continuum. That leaves out the coming together of C₄H₁₂N⁺ and OH⁻ from a dilute bath, whose free energy is +6 kJ/mol by ωB97M-V at 1 mol/L, from three waters round each.", "cluster": {"centre": "Si6", "centre's_charge": 1.92, "centre's_neighbours": [{"atoms": "Si6–N5", "group": "NH(Si), which leaves", "length_ang": 1.708, "bond_order": 0.77, "charge": -1.23, "hydrogen_bonds_accepted": 0}, {"atoms": "Si6–O7", "group": "OH", "length_ang": 1.647, "bond_order": 0.72, "charge": -0.89, "hydrogen_bonds_accepted": 1, "angle_from_the_leaving_atom": 103}, {"atoms": "Si6–O8", "group": "OH", "length_ang": 1.639, "bond_order": 0.75, "charge": -0.91, "hydrogen_bonds_accepted": 0, "angle_from_the_leaving_atom": 115}, {"atoms": "Si6–O9", "group": "OH", "length_ang": 1.639, "bond_order": 0.75, "charge": -0.91, "hydrogen_bonds_accepted": 0, "angle_from_the_leaving_atom": 114}], "highest_filled_eV": -10.229, "lowest_empty_eV": 0.48, "imaginary_modes_counted_as_real_per_cm": ["21i"]}, "etchant_with_its_waters": {"molecules": "C₄H₁₂N⁺ + OH⁻ + 3 H₂O", "highest_filled_eV": -9.823}}, "mechanism": "associative: the centre takes a new group, and the bond breaks afterwards", "lowest_path_found": [{"point": "the reactants' complex", "molecules": "Si₂H₆NO₆⁻ + C₄H₁₂N⁺ + 4 H₂O", "free_energy_at_25_C_kJ_per_mol": {"ωB97M-V": -30.3, "PBE0-D3(BJ)": -32.3, "r²SCAN-D4": -34.9, "LC-ωPBE-D3(BJ)": -26.9, "ωB97M-V in C-PCM": -37.8}, "energy_without_thermal_terms_by_ωB97M-V_kJ_per_mol": -107.2, "centre": "Si6", "centre's_charge": 1.84, "centre's_neighbours": [{"atoms": "Si6–N5", "group": "NH(Si), which leaves", "length_ang": 1.735, "bond_order": 0.73, "charge": -1.23, "hydrogen_bonds_accepted": 0}, {"atoms": "Si6–O7", "group": "OH", "length_ang": 1.662, "bond_order": 0.7, "charge": -0.92, "hydrogen_bonds_accepted": 1, "angle_from_the_leaving_atom": 102}, {"atoms": "Si6–O8", "group": "O", "length_ang": 1.596, "bond_order": 0.91, "charge": -1.04, "hydrogen_bonds_accepted": 3, "angle_from_the_leaving_atom": 115}, {"atoms": "Si6–O9", "group": "OH", "length_ang": 1.663, "bond_order": 0.71, "charge": -0.92, "hydrogen_bonds_accepted": 0, "angle_from_the_leaving_atom": 109}]}, {"point": "saddle 1", "what": "Between the two ends of its descents, Si6–O18 forms and H19 moves from O18 to O1.", "unstable_mode_per_cm": "535i", "that_mode_mostly_changes": ["O1–H19", "O18–H19"], "free_energy_at_25_C_kJ_per_mol": {"ωB97M-V": 14.1, "PBE0-D3(BJ)": 13.2, "r²SCAN-D4": 9.5, "LC-ωPBE-D3(BJ)": 14.3, "ωB97M-V in C-PCM": 11.2}, "energy_without_thermal_terms_by_ωB97M-V_kJ_per_mol": -66.9, "centre": "Si6", "centre's_charge": 1.82, "centre's_neighbours": [{"atoms": "Si6–N5", "group": "NH(Si), which leaves", "length_ang": 1.741, "bond_order": 0.74, "charge": -1.21, "hydrogen_bonds_accepted": 0}, {"atoms": "Si6–O7", "group": "OH", "length_ang": 1.685, "bond_order": 0.7, "charge": -0.92, "hydrogen_bonds_accepted": 0, "angle_from_the_leaving_atom": 124}, {"atoms": "Si6–O8", "group": "OH", "length_ang": 1.703, "bond_order": 0.65, "charge": -0.9, "hydrogen_bonds_accepted": 1, "angle_from_the_leaving_atom": 118}, {"atoms": "Si6–O9", "group": "OH", "length_ang": 1.737, "bond_order": 0.61, "charge": -0.96, "hydrogen_bonds_accepted": 0, "angle_from_the_leaving_atom": 93}, {"atoms": "Si6–O18", "group": "OH₂", "length_ang": 1.937, "bond_order": 0.39, "charge": -0.79, "hydrogen_bonds_accepted": 0, "angle_from_the_leaving_atom": 89}], "other_changing_bonds": [{"atoms": "O1–H19", "length_ang": 1.244, "bond_order": 0.38}, {"atoms": "O18–H19", "length_ang": 1.17, "bond_order": 0.45}]}, {"point": "intermediate 1", "what": "an adduct", "molecules": "Si₂H₈NO₇⁻ + C₄H₁₂N⁺ + 3 H₂O", "free_energy_at_25_C_kJ_per_mol": {"ωB97M-V": 1.5, "PBE0-D3(BJ)": 3.7, "r²SCAN-D4": 0.3, "LC-ωPBE-D3(BJ)": 5.7, "ωB97M-V in C-PCM": -7.3}, "energy_without_thermal_terms_by_ωB97M-V_kJ_per_mol": -95.9, "centre": "Si6", "centre's_charge": 1.81, "centre's_neighbours": [{"atoms": "Si6–N5", "group": "NH(Si), which leaves", "length_ang": 1.754, "bond_order": 0.71, "charge": -1.21, "hydrogen_bonds_accepted": 0}, {"atoms": "Si6–O7", "group": "OH", "length_ang": 1.697, "bond_order": 0.69, "charge": -0.92, "hydrogen_bonds_accepted": 0, "angle_from_the_leaving_atom": 123}, {"atoms": "Si6–O8", "group": "OH", "length_ang": 1.716, "bond_order": 0.64, "charge": -0.89, "hydrogen_bonds_accepted": 1, "angle_from_the_leaving_atom": 121}, {"atoms": "Si6–O9", "group": "OH", "length_ang": 1.789, "bond_order": 0.54, "charge": -0.91, "hydrogen_bonds_accepted": 1, "angle_from_the_leaving_atom": 89}, {"atoms": "Si6–O18", "group": "OH", "length_ang": 1.797, "bond_order": 0.52, "charge": -0.9, "hydrogen_bonds_accepted": 1, "angle_from_the_leaving_atom": 91}]}, {"point": "saddle 2", "what": "Between the two ends of its descents, H40 moves from O16 to N5.", "unstable_mode_per_cm": "1055i", "that_mode_mostly_changes": ["N5–H40", "O16–H40"], "free_energy_at_25_C_kJ_per_mol": {"ωB97M-V": 25.0, "PBE0-D3(BJ)": 21.4, "r²SCAN-D4": 13.5, "LC-ωPBE-D3(BJ)": 26.5, "ωB97M-V in C-PCM": 16.9}, "energy_without_thermal_terms_by_ωB97M-V_kJ_per_mol": -57.2, "centre": "Si6", "centre's_charge": 1.83, "centre's_neighbours": [{"atoms": "Si6–N5", "group": "NH(Si), which leaves", "length_ang": 1.936, "bond_order": 0.48, "charge": -1.08, "hydrogen_bonds_accepted": 1}, {"atoms": "Si6–O7", "group": "OH", "length_ang": 1.674, "bond_order": 0.72, "charge": -0.94, "hydrogen_bonds_accepted": 0, "angle_from_the_leaving_atom": 92}, {"atoms": "Si6–O8", "group": "OH", "length_ang": 1.707, "bond_order": 0.64, "charge": -0.9, "hydrogen_bonds_accepted": 1, "angle_from_the_leaving_atom": 86}, {"atoms": "Si6–O9", "group": "OH", "length_ang": 1.703, "bond_order": 0.65, "charge": -0.9, "hydrogen_bonds_accepted": 1, "angle_from_the_leaving_atom": 88}, {"atoms": "Si6–O10", "group": "OH", "length_ang": 1.759, "bond_order": 0.59, "charge": -0.96, "hydrogen_bonds_accepted": 0, "angle_from_the_leaving_atom": 176}], "other_changing_bonds": [{"atoms": "N5–H40", "length_ang": 1.298, "bond_order": 0.43}, {"atoms": "O16–H40", "length_ang": 1.226, "bond_order": 0.42}]}, {"point": "intermediate 2", "what": "an adduct", "molecules": "Si₂H₈NO₇⁻ + C₄H₁₂N⁺ + 3 H₂O", "free_energy_at_25_C_kJ_per_mol": {"ωB97M-V": -25.7, "PBE0-D3(BJ)": -24.1, "r²SCAN-D4": -29.3, "LC-ωPBE-D3(BJ)": -23.8, "ωB97M-V in C-PCM": -28.8}, "energy_without_thermal_terms_by_ωB97M-V_kJ_per_mol": -110.6, "centre": "Si6", "centre's_charge": 1.85, "centre's_neighbours": [{"atoms": "Si6–N5", "group": "NH₂(Si), which leaves", "length_ang": 2.064, "bond_order": 0.37, "charge": -0.96, "hydrogen_bonds_accepted": 0}, {"atoms": "Si6–O7", "group": "OH", "length_ang": 1.729, "bond_order": 0.62, "charge": -0.95, "hydrogen_bonds_accepted": 0, "angle_from_the_leaving_atom": 175}, {"atoms": "Si6–O8", "group": "OH", "length_ang": 1.663, "bond_order": 0.73, "charge": -0.94, "hydrogen_bonds_accepted": 0, "angle_from_the_leaving_atom": 89}, {"atoms": "Si6–O9", "group": "OH", "length_ang": 1.692, "bond_order": 0.66, "charge": -0.9, "hydrogen_bonds_accepted": 1, "angle_from_the_leaving_atom": 84}, {"atoms": "Si6–O10", "group": "OH", "length_ang": 1.679, "bond_order": 0.69, "charge": -0.93, "hydrogen_bonds_accepted": 0, "angle_from_the_leaving_atom": 83}]}, {"point": "saddle 3", "what": "Between the two ends of its descents, Si6–N5 breaks.", "unstable_mode_per_cm": "161i", "that_mode_mostly_changes": ["N5–Si6"], "free_energy_at_25_C_kJ_per_mol": {"ωB97M-V": -19.8, "PBE0-D3(BJ)": -16.5, "r²SCAN-D4": -23.0, "LC-ωPBE-D3(BJ)": -14.4, "ωB97M-V in C-PCM": -24.5}, "energy_without_thermal_terms_by_ωB97M-V_kJ_per_mol": -102.2, "centre": "Si6", "centre's_charge": 1.89, "centre's_neighbours": [{"atoms": "Si6–N5", "group": "NH₂(Si), which leaves", "length_ang": 2.425, "bond_order": 0.21, "charge": -0.99, "hydrogen_bonds_accepted": 0}, {"atoms": "Si6–O7", "group": "OH", "length_ang": 1.691, "bond_order": 0.67, "charge": -0.94, "hydrogen_bonds_accepted": 0, "angle_from_the_leaving_atom": 174}, {"atoms": "Si6–O8", "group": "OH", "length_ang": 1.638, "bond_order": 0.77, "charge": -0.94, "hydrogen_bonds_accepted": 0, "angle_from_the_leaving_atom": 84}, {"atoms": "Si6–O9", "group": "OH", "length_ang": 1.673, "bond_order": 0.69, "charge": -0.9, "hydrogen_bonds_accepted": 1, "angle_from_the_leaving_atom": 79}, {"atoms": "Si6–O10", "group": "OH", "length_ang": 1.66, "bond_order": 0.71, "charge": -0.92, "hydrogen_bonds_accepted": 0, "angle_from_the_leaving_atom": 78}]}, {"point": "the products' complex", "molecules": "SiH₅NO₃ + SiH₃O₄⁻ + C₄H₁₂N⁺ + 3 H₂O", "free_energy_at_25_C_kJ_per_mol": {"ωB97M-V": -68.3, "PBE0-D3(BJ)": -71.3, "r²SCAN-D4": -78.2, "LC-ωPBE-D3(BJ)": -64.2, "ωB97M-V in C-PCM": -75.3}, "energy_without_thermal_terms_by_ωB97M-V_kJ_per_mol": -146.3, "centre": "Si6", "centre's_charge": 1.88, "centre's_neighbours": [{"atoms": "Si6–N5", "group": "NH₂(Si), which leaves", "length_ang": 3.899, "bond_order": 0, "charge": -1.03, "hydrogen_bonds_accepted": 1}, {"atoms": "Si6–O7", "group": "OH", "length_ang": 1.662, "bond_order": 0.7, "charge": -0.93, "hydrogen_bonds_accepted": 0}, {"atoms": "Si6–O8", "group": "OH", "length_ang": 1.648, "bond_order": 0.73, "charge": -0.95, "hydrogen_bonds_accepted": 0}, {"atoms": "Si6–O9", "group": "OH", "length_ang": 1.649, "bond_order": 0.73, "charge": -0.95, "hydrogen_bonds_accepted": 0}, {"atoms": "Si6–O10", "group": "O", "length_ang": 1.6, "bond_order": 0.88, "charge": -1.03, "hydrogen_bonds_accepted": 3}], "imaginary_modes_counted_as_real_per_cm": ["58i"]}], "barrier": {"at_25_C_kJ_per_mol": {"ωB97M-V": 55.3, "PBE0-D3(BJ)": 53.7, "r²SCAN-D4": 48.4, "LC-ωPBE-D3(BJ)": 53.4, "ωB97M-V in C-PCM": 54.7}, "range_over_the_methods_kJ_per_mol": 6.9, "that_range_as_percent_of_ωB97M-V's_barrier": 12, "by_ωB97M-V_it_runs": "from the reactants' complex to saddle 2", "its_parts_by_ωB97M-V_kJ_per_mol": {"energy_in_a_vacuum": 35.9, "the_continuum": 14.1, "zero_point_energy": -2.9, "thermal_enthalpy": -6.6, "minus_T_times_entropy": 14.9}, "the_same_rise_by_the_structures'_B3LYP-D4_kJ_per_mol": 72.3}, "rates": [{"celsius": 25, "barrier_by_ωB97M-V_kJ_per_mol": 55.3, "log10_of_the_rate_per_second_with_1_mol_per_L_of_etchant_with_its_parts_together": {"ωB97M-V": 3.1, "PBE0-D3(BJ)": 3.4, "r²SCAN-D4": 4.3, "LC-ωPBE-D3(BJ)": 3.4, "ωB97M-V in C-PCM": 3.2}}, {"celsius": 80, "barrier_by_ωB97M-V_kJ_per_mol": 57.5, "log10_of_the_rate_per_second_with_1_mol_per_L_of_etchant_with_its_parts_together": {"ωB97M-V": 4.4, "PBE0-D3(BJ)": 4.6, "r²SCAN-D4": 5.4, "LC-ωPBE-D3(BJ)": 4.6, "ωB97M-V in C-PCM": 4.5}}], "net_reaction": {"about": "That bond's reaction with the neutral reagent, between separate molecules in the continuum with no explicit water, each at 1 mol/L but for water, which is pure. Against eight measured equilibria, ωB97M-V's net reactions are 28 kJ/mol (109%) too favourable for the four in which HF replaces a borate's OH, and 6 (47%) off on average for the rest.", "smiles": "O + O[Si](O)(O)N[Si](O)(O)O >> N[Si](O)(O)O + O[Si](O)(O)O", "free_energy_at_25_C_kJ_per_mol": {"ωB97M-V": -41.4, "PBE0-D3(BJ)": -37.3, "r²SCAN-D4": -42.6, "LC-ωPBE-D3(BJ)": -37.7, "CCSD(T)": -40.2, "ωB97M-V in C-PCM": -44.0}, "energy_without_thermal_terms_by_ωB97M-V_kJ_per_mol": -20.2}, "other_saddles_or_held_points": {"about": "These are the structures' own B3LYP-D4 energies, with no thermal terms, above the reactants' complex. None is on the paths above.", "list": [{"between": ["the products' complex", "intermediate 1"], "is_a_saddle": true, "energy_kJ_per_mol": 70.7, "changing_bonds_ang": ["N–Si 1.96", "N–H 1.28", "O–H 1.77", "O–H 1.24"]}, {"between": ["the reactants' complex", "intermediate 2"], "is_a_saddle": true, "energy_kJ_per_mol": 91.9, "changing_bonds_ang": ["O–H 1.42", "Si–O 2.05", "O–H 1.07"]}]}, "starts_in_the_search": 8806, "series": ["Si(OH)₃ bound to N, in which what changes is the group that leaves", "M(OH)₃–NHM(OH)₃, in which what changes is the element M", "Si(OH)₃–NHSi(OH)₃ with each etchant"], "structures_ang": {"the separate cluster": ["O -0.896 0.297 1.940", "Si 0.588 0.713 1.385", "O 0.859 2.322 1.573", "O 1.784 0.120 2.341", "N 0.717 0.187 -0.244", "Si -0.351 -0.601 -1.319", "O -1.670 -0.917 -0.385", "O -0.733 0.260 -2.660", "O 0.286 -1.947 -2.003", "H -1.456 -0.188 1.298", "H 0.291 2.936 1.086", "H 1.889 -0.842 2.390", "H 1.627 0.395 -0.664", "H -2.486 -1.257 -0.782", "H -1.093 1.152 -2.542", "H 0.642 -2.630 -1.414"], "the reactants' complex": ["O -2.998 2.116 -3.212", "Si -2.092 1.439 -2.018", "O -0.779 0.689 -2.672", "O -1.660 2.750 -1.133", "N -2.926 0.258 -1.099", "Si -2.255 -1.030 -0.150", "O -1.024 -1.573 -1.126", "O -1.756 -0.614 1.307", "O -3.413 -2.208 0.036", "O -3.436 -0.681 3.372", "C 1.847 0.100 0.885", "N 2.612 0.749 -0.229", "C 4.001 1.066 0.235", "C 2.675 -0.188 -1.398", "C 1.921 2.014 -0.640", "O 0.828 -3.124 0.124", "O -1.180 1.975 1.421", "O 0.017 -2.121 2.518", "H -3.287 1.539 -3.934", "H -0.621 -0.201 -2.283", "H -1.442 2.541 -0.184", "H -3.863 0.540 -0.801", "H -0.324 -2.140 -0.710", "H -2.828 -0.672 2.577", "H -3.820 -2.551 -0.774", "H -3.941 -1.502 3.284", "H 1.810 0.794 1.733", "H 2.361 -0.824 1.168", "H 0.835 -0.120 0.531", "H 4.547 1.533 -0.593", "H 4.489 0.132 0.537", "H 3.934 1.755 1.086", "H 1.652 -0.419 -1.713", "H 3.192 -1.102 -1.083", "H 3.225 0.304 -2.209", "H 0.916 1.763 -0.991", "H 1.867 2.680 0.230", "H 2.502 2.481 -1.445", "H 0.585 -4.059 0.051", "H 0.589 -2.865 1.053", "H -0.246 2.060 1.664", "H -1.361 0.985 1.408", "H -0.471 -2.731 3.089", "H -0.686 -1.538 2.087"], "saddle 1": ["O 0.691 1.817 0.969", "Si 1.742 1.241 -0.124", "O 3.273 1.810 0.134", "O 1.476 1.782 -1.664", "N 1.655 -0.472 -0.038", "Si 1.321 -1.599 1.245", "O -0.027 -2.611 1.272", "O 2.231 -1.471 2.678", "O 2.308 -2.837 0.530", "O 3.676 0.972 2.780", "C -2.615 -1.969 -1.214", "N -2.161 -0.765 -1.983", "C -0.840 -1.054 -2.629", "C -3.173 -0.434 -3.038", "C -2.014 0.397 -1.047", "O 1.737 2.946 3.192", "O -1.279 3.562 0.421", "O 0.184 -0.260 2.061", "H 0.345 0.802 1.599", "H 3.605 1.551 1.026", "H 0.645 1.515 -2.083", "H 2.184 -0.930 -0.781", "H -0.808 -2.189 1.657", "H 2.951 -2.118 2.702", "H 2.077 -3.731 0.816", "H 3.029 1.643 3.095", "H -3.576 -1.737 -0.741", "H -2.725 -2.807 -1.913", "H -1.858 -2.200 -0.456", "H -0.107 -1.258 -1.841", "H -0.958 -1.922 -3.289", "H -0.537 -0.173 -3.207", "H -3.261 -1.291 -3.717", "H -4.134 -0.232 -2.550", "H -2.828 0.452 -3.585", "H -1.666 1.264 -1.620", "H -2.990 0.606 -0.593", "H -1.283 0.132 -0.277", "H 1.302 2.599 2.368", "H 1.086 2.812 3.897", "H -1.626 3.328 -0.452", "H 3.181 0.122 2.795", "H -0.555 2.902 0.588", "H 0.320 -0.194 3.018"], "intermediate 1": ["O 1.708 2.078 -0.947", "Si 0.813 1.003 -1.818", "O 1.495 0.711 -3.280", "O -0.622 1.674 -2.298", "N 0.634 -0.396 -0.859", "Si 1.355 -0.973 0.632", "O 0.435 -1.401 1.993", "O 3.057 -1.143 0.768", "O 1.181 -2.649 0.031", "O 4.389 0.678 -0.802", "C -4.363 1.513 1.373", "N -3.053 0.796 1.247", "C -2.999 0.075 -0.067", "C -1.930 1.787 1.322", "C -2.918 -0.197 2.363", "O 2.698 -3.210 -2.097", "O 3.706 -0.822 -3.067", "O 1.539 0.712 1.229", "H 1.733 1.747 0.004", "H 2.311 0.141 -3.267", "H -1.233 1.945 -1.599", "H 0.202 -1.162 -1.376", "H 0.312 -0.652 2.592", "H 3.367 -2.019 0.498", "H 1.242 -3.317 0.729", "H 3.708 1.364 -0.930", "H -4.385 2.029 2.340", "H -4.444 2.235 0.552", "H -5.171 0.775 1.315", "H -3.805 -0.667 -0.089", "H -3.132 0.808 -0.871", "H -2.020 -0.410 -0.157", "H -0.981 1.253 1.208", "H -2.058 2.518 0.514", "H -1.974 2.288 2.296", "H -1.960 -0.715 2.250", "H -2.951 0.346 3.315", "H -3.750 -0.907 2.298", "H 2.125 -3.626 -2.758", "H 2.106 -3.033 -1.311", "H 4.067 -0.343 -2.285", "H 3.964 0.044 -0.173", "H 3.365 -1.679 -2.710", "H 2.238 0.803 1.890"], "saddle 2": ["O -0.083 -0.986 2.720", "Si -0.930 0.366 2.392", "O -0.606 1.508 3.533", "O -2.503 -0.115 2.400", "N -0.545 1.117 0.866", "Si -1.496 2.715 0.328", "O -0.736 2.738 -1.164", "O -0.765 3.469 1.674", "O -2.945 1.850 0.559", "O -2.437 4.145 -0.077", "C -0.210 -3.869 -1.237", "N 0.268 -2.486 -1.563", "C 1.130 -1.980 -0.445", "C -0.913 -1.580 -1.737", "C 1.063 -2.517 -2.834", "O 1.956 1.439 0.817", "O 2.555 -0.583 2.406", "O 1.655 1.383 -1.816", "H 0.910 -0.903 2.692", "H -0.617 2.406 3.122", "H -3.017 0.477 1.804", "H -0.670 0.430 0.118", "H 0.042 2.166 -1.337", "H -1.096 4.367 1.813", "H -3.729 2.384 0.365", "H -1.939 4.799 -0.586", "H 0.664 -4.519 -1.113", "H -0.839 -4.224 -2.062", "H -0.788 -3.825 -0.306", "H 1.468 -0.969 -0.695", "H 1.987 -2.655 -0.334", "H 0.535 -1.961 0.474", "H -1.483 -1.567 -0.800", "H -0.549 -0.575 -1.978", "H -1.533 -1.968 -2.555", "H 1.922 -3.184 -2.690", "H 0.419 -2.891 -3.638", "H 1.403 -1.499 -3.056", "H 2.178 2.315 1.164", "H 0.736 1.334 0.860", "H 3.005 -0.261 3.201", "H 2.429 0.227 1.821", "H 1.915 1.425 -0.850", "H 2.190 2.059 -2.256"], "intermediate 2": ["O 1.887 0.751 -0.175", "Si 1.090 2.041 0.296", "O 0.882 2.192 1.912", "O 1.684 3.500 -0.195", "N -0.501 1.969 -0.539", "Si -0.505 1.813 -2.598", "O -0.657 1.739 -4.318", "O 0.495 0.489 -2.483", "O 0.225 3.338 -2.533", "O -2.165 1.691 -2.378", "C -1.819 -0.865 1.766", "N -1.553 -2.110 0.975", "C -0.636 -3.007 1.751", "C -0.908 -1.745 -0.329", "C -2.846 -2.821 0.712", "O 1.326 0.005 3.456", "O 4.054 1.008 -1.715", "O 2.637 -1.191 1.405", "H -2.637 1.569 -3.215", "H 1.019 1.396 2.490", "H 1.375 3.712 -1.104", "H -1.077 2.786 -0.314", "H 0.161 1.510 -4.778", "H 1.018 0.413 -1.645", "H 0.398 3.716 -3.408", "H -1.045 1.169 -0.207", "H -0.864 -0.364 1.957", "H -2.297 -1.148 2.711", "H -2.481 -0.216 1.180", "H -0.458 -3.915 1.163", "H -1.117 -3.256 2.704", "H 0.305 -2.474 1.924", "H -1.596 -1.100 -0.887", "H -0.706 -2.665 -0.889", "H 0.023 -1.209 -0.118", "H -3.503 -2.149 0.147", "H -2.633 -3.726 0.129", "H -3.301 -3.084 1.674", "H 1.866 -0.510 2.799", "H 1.939 0.221 4.174", "H 3.707 1.177 -2.603", "H 3.241 0.934 -1.141", "H 2.374 -0.448 0.774", "H 3.601 -1.139 1.473"], "saddle 3": ["O 1.729 0.822 -0.078", "Si 0.904 2.113 0.373", "O 0.789 2.308 2.001", "O 1.501 3.565 -0.162", "N -0.649 2.004 -0.441", "Si -0.412 1.726 -2.839", "O -0.404 1.581 -4.524", "O 0.570 0.479 -2.435", "O 0.236 3.256 -2.636", "O -2.054 1.592 -2.637", "C -1.410 -0.989 1.851", "N -1.535 -2.167 0.932", "C -0.632 -3.266 1.408", "C -1.140 -1.763 -0.456", "C -2.954 -2.650 0.929", "O 1.459 0.213 3.618", "O 4.021 1.122 -1.412", "O 2.494 -1.109 1.494", "H -2.522 1.406 -3.466", "H 1.017 1.546 2.592", "H 1.242 3.713 -1.096", "H -1.253 2.821 -0.337", "H 0.449 1.357 -4.921", "H 1.012 0.501 -1.536", "H 0.492 3.681 -3.469", "H -1.206 1.190 -0.182", "H -0.370 -0.648 1.837", "H -1.694 -1.304 2.862", "H -2.077 -0.196 1.494", "H -0.737 -4.120 0.729", "H -0.931 -3.546 2.425", "H 0.398 -2.894 1.401", "H -1.818 -0.973 -0.796", "H -1.218 -2.640 -1.109", "H -0.111 -1.392 -0.430", "H -3.598 -1.834 0.582", "H -3.028 -3.510 0.253", "H -3.225 -2.943 1.951", "H 1.911 -0.342 2.928", "H 2.162 0.480 4.229", "H 3.755 1.270 -2.331", "H 3.159 1.035 -0.914", "H 2.216 -0.369 0.862", "H 3.461 -1.127 1.459"], "the products' complex": ["O -0.131 -1.637 -3.229", "Si -1.503 -0.964 -2.658", "O -2.703 -1.199 -3.764", "O -1.421 0.661 -2.515", "N -1.835 -1.649 -1.105", "Si 1.953 -1.610 -0.181", "O 2.935 -2.945 -0.057", "O 2.705 -0.588 0.871", "O 0.478 -2.044 0.415", "O 1.833 -1.016 -1.662", "C -0.021 0.912 2.978", "N -1.348 0.986 2.283", "C -2.193 2.041 2.931", "C -1.136 1.330 0.839", "C -2.040 -0.340 2.388", "O 1.099 1.469 -1.918", "O 3.965 -0.955 -3.259", "O 2.306 2.106 0.465", "H 0.680 -1.473 -2.638", "H -3.071 -2.089 -3.861", "H -0.536 1.046 -2.284", "H -2.096 -2.637 -1.097", "H 2.598 -3.763 -0.448", "H 2.563 0.381 0.750", "H -0.329 -1.838 -0.132", "H -2.501 -1.139 -0.523", "H 0.588 0.147 2.484", "H -0.194 0.648 4.028", "H 0.465 1.891 2.904", "H -2.334 1.775 3.985", "H -3.159 2.079 2.413", "H -1.675 3.004 2.845", "H -0.512 0.557 0.385", "H -0.638 2.304 0.782", "H -2.113 1.367 0.343", "H -2.198 -0.565 3.449", "H -1.404 -1.101 1.925", "H -3.000 -0.272 1.863", "H 1.527 1.850 -2.700", "H 1.447 0.518 -1.847", "H 3.186 -0.986 -2.633", "H 4.735 -0.823 -2.686", "H 1.872 2.023 -0.419", "H 3.155 2.540 0.286"]}, "run_times": ["search by a learned potential (OrbMol-v2) plus a model of solvation (44 atoms): 1,530 s on 32 vCPUs (AMD EPYC).", "convergence of saddles, with the descents to their ends, by B3LYP-D4 in C-PCM water, in PySCF, 5 runs (44 atoms): 1,883 to 4,320 s each on 16 vCPUs (AMD EPYC, Intel Xeon).", "relaxation of the lowest candidates by B3LYP-D4 in C-PCM water, in PySCF, 4 runs (44 atoms): 1,172 to 2,071 s each on 16 vCPUs (AMD EPYC, Intel Xeon).", "vibrations by B3LYP-D4 in C-PCM water, in PySCF, 14 runs (44 atoms): 1,258 to 3,371 s each on 32 vCPUs (AMD EPYC, Intel Xeon).", "def2-TZVPD single points in PySCF, in four functionals in SMD water, and in ωB97M-V also in C-PCM and a vacuum, 10 runs (44 atoms): 1,032 to 1,494 s each on 16 vCPUs (AMD EPYC, Intel Xeon).", "search by a learned potential (OrbMol-v2) plus a model of solvation, 2 runs (16 to 28 atoms): 177 to 2,044 s each on 16 vCPUs (AMD EPYC).", "relaxation of the lowest candidates by B3LYP-D4 in C-PCM water, in PySCF, 2 runs (16 to 28 atoms): 183 to 419 s each on 8 vCPUs (AMD EPYC).", "vibrations by B3LYP-D4 in C-PCM water, in PySCF, 2 runs (16 to 28 atoms): 183 to 659 s each on 16 vCPUs (AMD EPYC).", "search by a learned potential (OrbMol-v2) plus a model of solvation, 3 runs (3 to 10 atoms): 10 to 237 s each on 4 vCPUs (AMD EPYC).", "relaxation of the lowest candidates by B3LYP-D4 in C-PCM water, in PySCF, 3 runs (3 to 10 atoms): 17 to 100 s each on 4 vCPUs (AMD EPYC).", "vibrations by B3LYP-D4 in C-PCM water, in PySCF, 3 runs (3 to 10 atoms): 7 to 106 s each on 4 vCPUs (AMD EPYC).", "def2-TZVPD single points in PySCF, in four functionals in SMD water, and in ωB97M-V also in C-PCM and a vacuum, 5 runs (3 to 28 atoms): 18 to 758 s each on 4 vCPUs (AMD EPYC, Intel Xeon)."]}